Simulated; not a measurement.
{"formula": "TiFe2Pd9", "space_group": "P4/mmm", "property": "magnetic ground state among collinear orders", "method": {"name": "r²SCAN", "program": "dft", "known_error": "On metals of V to Ni other than oxides and halides in our tests, it told rightly whether a magnet has a net moment or is an antiferromagnet in 82 of 96, made strong magnets' net moments 14% too large on average, and gave moments to 13 of 22 that have no magnetic order. Its competing phases and elements may have used any of our builds. Put on one zero, their energies agreed within 0.13 meV per atom in nine of ten, but about one magnetic run in fifty ended in another state."}, "notes": ["The moments are spins alone, and a site's is that within a sphere whose radius is about 0.4 of its atom's shortest bond.", "A label such as Pd1 counts that element's sites, in the structure's order.", "Moments that are too large can reverse the polarisation's sign, as they do in iron.", "r²SCAN puts the magnetic metals Cr, Fe and Co too low in energy beside many of their compounds, so one that has been made can seem unstable, most of all where that element is among its competing phases.", "In our tests r²SCAN made most magnetic metals' net moments too large, a few by over half. A weak moment can be several times too large, and even a large one may not be real."], "caution": "Some of these results are doubtful; see the notes after them.", "values": {"magnetic_order": "ferromagnetic", "kind_of_order_is_decided_in_this_method": true, "net_moment_μB_per_formula_unit": 9.08, "magnetisation_T": 0.61, "site_moments_μB": {"Fe": 3.62, "Pd1": 0.09, "Pd2": 0.37, "Pd3": 0.31, "Pd4": 0.17}, "spin_polarisation_at_fermi_level_percent": -26, "list_of_orders": [{"order": "parallel spins", "energy_meV_per_magnetic_atom": 0}, {"order": "spins opposed in all of the Fe–Fe pairs at 3.81 Å, none at 3.87 Å and none at 7.82 Å", "energy_meV_per_magnetic_atom": 15.6}, {"order": "spins opposed in none of the Fe–Fe pairs at 3.81 Å, half at 3.87 Å and none at 7.82 Å", "energy_meV_per_magnetic_atom": 15.9}, {"order": "spins opposed in none of the Fe–Fe pairs at 3.81 Å, none at 3.87 Å and all at 7.82 Å", "energy_meV_per_magnetic_atom": 19.1}]}, "structure": {"cell": {"a": 3.872, "c": 11.632}, "sites": [["Ti", "1a", 0, 0, 0], ["Fe", "2g", 0, 0, 0.3362], ["Pd", "1c", 0.5, 0.5, 0], ["Pd", "2e", 0, 0.5, 0.5], ["Pd", "2h", 0.5, 0.5, 0.3332], ["Pd", "4i", 0, 0.5, 0.1668]], "relaxed_in": "r²SCAN", "starting_structure": "a calculated one from the Alexandria database"}, "ground_state": {"method": "r²SCAN", "program": "dft", "energy_above_hull_meV_per_atom": 7}, "notes_on_the_results": {"notes": ["By their coarse meshes of k-points, the list's energies can be several meV off.", "The polarisation is averaged over about 0.1 eV, and is negative since it favours the minority spin.", "This is the lowest state found from 15 collinear starts. The list's distances and energies, per Fe, are from rougher runs with fewer k-points, on the structure relaxed from parallel spins. With the two compared states relaxed and with the full k-points, the best other state lies 12.8 meV per Fe higher. The list leaves out further states, from +22 up."]}}